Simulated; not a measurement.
{"formula": "Na3TlBi2Se6", "space_group": "C2/m", "property": "Bader charges", "method": {"name": "r²SCAN+rVV10, with Bader's analysis of the density", "program": "our DFT code", "known_error": "In our tests on over 100 crystals, our DFT code's and VASP's mean charges of an element differed by 0.01 e in the median, and by about 0.3 e at most, in perchlorates, where our DFT code's match a calculation with all the electrons."}, "notes": ["A Bader charge is not an oxidation state: in a salt it's usually smaller, and in an alloy it also counts how the atoms share the space.", "Our own script averages the atoms' charges, and gives any maximum of the density on a bond between two like atoms of a non-metal or metalloid to those atoms.", "The values leave out spin–orbit coupling.", "The remaining notes are on the crystal's structure and ground state.", "Without spin–orbit coupling, a narrow gap in r²SCAN+rVV10 of a compound of Sb, Te, Hg or Tl can be too wide as well as too narrow."], "structure": {"cell": {"a": 7.163, "b": 12.414, "c": 7.388, "beta": 108.81}, "sites": [["Na", "2a", 0, 0, 0], ["Na", "4g", 0, 0.3315, 0], ["Tl", "2d", 0, 0.5, 0.5], ["Bi", "4h", 0, 0.1666, 0.5], ["Se", "4i", 0.2539, 0, 0.7386], ["Se", "8j", 0.2431, 0.3368, 0.7396]], "relaxed_in": "r²SCAN+rVV10", "starting_structure": "a calculated one from the Alexandria database"}, "values": {"mean_charges_e": {"Na": 0.85, "Tl": 0.87, "Bi": 1.19, "Se": -0.97}, "mean_basin_volumes_Å3": {"Na": 9.7, "Tl": 21.4, "Bi": 23.2, "Se": 35.7}}, "ground_state": {"method": "r²SCAN+rVV10", "program": "our DFT code", "energy_above_hull_meV_per_atom": 11, "magnetic_order": "none"}, "run_times": {"this_property": ["Our DFT code, r²SCAN+rVV10 single point with Bader charges (12 atoms, 135 k-points): 14 s on 16 vCPUs (Intel Xeon)."]}}